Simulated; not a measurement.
{"step": "MoCl5* → MoCl4* + Cl*", "covered_by": "H*, 20 in the cell, or 14.8 a nm²", "face": "Mo₃Si(110)", "about": "Part of a network of reactions for the thermal atomic layer deposition of Mo3Si on itself. The slab was cut from the crystal at rev-vdW-DF2's lattice (a = 4.891 Å), and is 6.7 Å thick, with its lowest 44% of atoms held and Si outermost. In rev-vdW-DF2 it had the lowest surface energy of 15 endings of 5 low-index faces that aren't polar, each in its smallest cell, at chemical potentials midway between those of the film's equilibria with its two neighbouring solids. In rev-vdW-DF2's tests of this slab with Cl, CO and an adatom, a finer k-mesh than the energies' moved an energy of adsorption by up to 0.008 eV (0.5%), a wider cell (where the site was the same) by 0.005 eV (0.3%), and more held layers by 0.05 eV (3.1%), where the percentages are of those energies' mean size.", "method": "Plane-wave PAW DFT in our DFT code. rev-vdW-DF2 made the structures and vibrations, from starts that learned potentials proposed, and r²SCAN+rVV10, optB88-vdW and RPBE are single points on those structures. optB88-vdW is close kin to rev-vdW-DF2, so their agreement shows little. RPBE has no dispersion, so it binds large fragments too weakly, to the slab and to each other. A star marks what is adsorbed. Energies are electronic, with no zero-point energy unless they say so. PET-MAD ran with D3 dispersion. The slab is Mo48Si24, with its lowest 32 atoms held, in a cell of 1.35 nm² by 25 Å, with a dipole correction. Its k-mesh is 2×2 shifted for structures and 3×3 shifted for energies, which are extrapolated from a Gaussian smearing of 0.2 eV. Each energy had a search for lower electronic states. rev-vdW-DF2's also tested for a magnet, and the other methods have spin only where it found one. In a bond or a structure the slab's atoms are marked (s) and the layer's (l), and z is from the slab's highest atom under the layer alone. Atoms count as bonded within 1.22 times the sum of their covalent radii plus 0.1 Å, and hollows of different stacking aren't told apart. Wavenumbers are with the slab held still, so by the reduced mass the stretch of a bond to one of its atoms is too low, by up to about half where that atom is much the lighter. The layer is held still too, so the stretch of a heavy atom's bond to one of its light atoms can be several times too low. The layer's copies are spectators, and whatever the equation names is added to them. Every structure has that same count, which stay whole on the slab but are arranged anew, and its energy is taken against the layer alone, as its own search arranged it, which needn't be the lowest way. What is added can squeeze the spectators into the rest of a small cell, which can cost more than on a wide face at this coverage. Only a metal atom that is added, bare or in a complex, may bond to spectators, and not if one of its ligands is their like. Any other bond to one counts as another species, and so as another step. Whether such a layer would form, or last at a process's temperature, isn't tested here. Each reactant and product is at its lowest found, in a cell of its own with the whole layer. But MoCl5* was sought by landing the free molecule, so a lower form may lie behind a barrier. A path may pass through such a form, and the values still count from the given one.", "the_layer_alone_in_rev-vdW-DF2": {"copies_by_their_bonds": {"H to 1 Mo": 8, "H to 3 Mo": 7, "H to 1 Si": 4, "H to 1 Mo and 1 Si": 1}}, "search": "The learned potential PET-MAD began 18 scans and 40 guesses with the bonds half made, tried tops in 64 further arrangements of the spectators, and refined the lowest. DFT tried 3 of its lowest paths, and a lower one may exist. Moves between sites, of the spectators too, are taken to be faster than the step.", "known_errors": ["Against 15 barriers of small molecules on Ru, Rh, Ir and NiAl, derived from measurements (three are those of functionals that match molecular beams, one of them RPBE), the mean absolute error was 0.41 eV (46% of the mean size) in rev-vdW-DF2, 0.50 (55%) in r²SCAN+rVV10, 0.35 (39%) in optB88-vdW and 0.16 (18%) in RPBE. On average rev-vdW-DF2 put the 7 from the gas 0.56 eV (77%) too low, the 5 splittings on the surface 0.29 eV (31%) too low and the 3 recombinations 0.28 eV (22%) too high. In rev-vdW-DF2, 29 differences between them of over 0.2 eV (0.87 on average) were 58% off, and 86% had the right sign. So rev-vdW-DF2 missed our pass mark (0.2 eV and 25%, with differences under 50% off and 85% right in sign). RPBE met it. Trends between faces are barely tested. No measured case had a halogen, a precursor or a large ligand, or was on Mo or a silicide.", "In all 26 whole reactions that were checked against tabulated enthalpies (of metal halides, carbonyls and RuO₄), all four methods put the way from the gaseous precursor to the film too far uphill, by a mean 1.6 to 1.9 eV a molecule (47% to 57% of the mean size). Their spread doesn't show this error, and how it's shared among the steps is unknown.", "That check is of clean faces. Among spectators only two values were checked, water's binding among O on Ru and CO's barrier to burning among O on Rh (with 0.44 of a layer, against the measured 0.5), and the mean absolute error was 0.18 eV (20% of the mean size) in rev-vdW-DF2, 0.33 (37%) in r²SCAN+rVV10, 0.18 (21%) in optB88-vdW and 0.27 (30%) in RPBE. These are too few for a pass.", "A lower arrangement may exist. A fragment that is no step's reactant has seldom had such a start.", "Of 161 random states and tops on covered faces, a search twice as long from another seed found one lower by over 0.1 eV for 29 (18%), by 1.12 eV at most, and only a higher one for 25. It found one for 1 of the 2 that had none.", "In 14 random cases with no spin in the narrower cells, VASP's r²SCAN+rVV10 gave the saddles' heights over their two ends within 0.008 eV of this program's on average (1.0% of their mean size), and 0.04 eV at worst."], "outcome": "The top is a saddle that was converged on DFT's forces, with a negative curvature along its mode. DFT relaxations from its two sides gave the structures before and after it. Those could stop at 0.05 eV/Å, so either may be a shelf and no true minimum.", "top_above_the_reactants_eV": {"covered": {"rev-vdW-DF2": 0.37, "r²SCAN+rVV10": 0.24, "optB88-vdW": 0.38, "RPBE": 0.3, "range": "0.14 eV, 43% of their mean size (0.14 eV without RPBE)"}, "clean": {"rev-vdW-DF2": 0.19, "r²SCAN+rVV10": 0.35, "optB88-vdW": 0.14, "RPBE": 0.27}}, "top_above_the_free_molecule_eV": {"covered": {"rev-vdW-DF2": -2.85, "r²SCAN+rVV10": -3.36, "optB88-vdW": -2.65, "RPBE": -1.05, "range": "2.31 eV, 93% of their mean size (0.71 eV without RPBE)", "signs": "agree"}, "clean": {"rev-vdW-DF2": -3.53, "r²SCAN+rVV10": -3.54, "optB88-vdW": -3.5, "RPBE": -1.74}}, "rise_of_the_top_from_the_clean_face_eV": {"rev-vdW-DF2": 0.68, "r²SCAN+rVV10": 0.19, "optB88-vdW": 0.84, "RPBE": 0.69, "range": "0.65 eV, 108% of their mean size (0.65 eV without RPBE)", "signs": "agree"}, "rates": {"about": "By transition-state theory, at kT/h over the highest in free energy of the top and the two sides, with no tunnelling, diffusion or count of equivalent paths. Where two fragments meet, a constant is per site, and is to be multiplied by both coverages. The adsorbate's atoms vibrate harmonically on a rigid slab, with imaginary modes and those under 50 cm⁻¹ raised to that, which understates the entropy of what is loosely bound. They leave out the layer's own vibrations and the entropy of its arrangements. The products apart have no energy here, so no rise to them is counted.", "°C": [200, 300, 400], "forward": {"rev-vdW-DF2_zero_point_change_to_the_top_eV": -0.01, "rev-vdW-DF2_prefactor_over_the_top_at_300_°C_per_s": "5.6e+12", "log10_rate_constant_per_s": {"rev-vdW-DF2": [8.9, 9.6, 10.1], "r²SCAN+rVV10": [10.3, 10.7, 11.0], "optB88-vdW": [8.8, 9.5, 10.0], "RPBE": [9.7, 10.2, 10.6], "range": [1.5, 1.2, 1.0], "range_without_RPBE": [1.5, 1.2, 1.0]}}, "from_the_gas": {"about": "Of an ideal gas that is trapped at every collision, and then either leaves or takes this step, on 15 sites a nm². It assumes a free way to where the path begins, which may be a ready hole in the layer, so the real chance may be orders of magnitude lower.", "collisions_per_site_and_s_at_10_Pa": [4900.0, 4400.0, 4100.0], "log10_chance_per_collision_if_the_way_in_is_free": {"rev-vdW-DF2": [0.0, 0.0, 0.0], "r²SCAN+rVV10": [0.0, 0.0, 0.0], "optB88-vdW": [0.0, 0.0, 0.0], "RPBE": [0.0, 0.0, 0.0], "range": [0.0, 0.0, 0.0], "range_without_RPBE": [0.0, 0.0, 0.0]}}}, "in_rev-vdW-DF2": {"apart": {"MoCl5*": "Mo to 2 Mo and 2 Si; Cl to 1 Si (×2); Cl to 1 Mo (×2)", "MoCl4*": "Mo to 3 Mo and 1 Si; Cl to 1 Mo (×3)"}, "along_the_path": {"before": {"eV_against_the_top_on_the_structures_mesh": -0.06, "parting_Mo1–Cl4_Å": 2.59, "bonded": "Mo to 2 Mo and 2 Si; Cl to 1 Si (×2); Cl to 1 Mo and 1 Si; Cl to 1 Mo"}, "top": {"eV_against_the_top_on_the_structures_mesh": 0.0, "parting_Mo1–Cl4_Å": 3.2, "bonded": "Mo to 2 Mo and 2 Si; Cl to 1 Si (×3); Cl to 1 Mo"}, "after": {"eV_against_the_top_on_the_structures_mesh": -0.13, "parting_Mo1–Cl4_Å": 4.2, "bonded": "Mo to 2 Mo and 2 Si; Cl to 1 Si (×3); Cl to 1 Mo"}}, "at_the_top": {"bonds_to_the_slab_Å": {"Mo1–Mo(s)": [2.67, 3.04], "Mo1–Si(s)": [2.73, 2.76], "Cl3–Si(s)": [2.25], "Cl4–Si(s)": [2.15], "Cl5–Si(s)": [2.23], "Cl6–Mo(s)": [2.53]}, "own_bonds_Å": {"Mo1–Cl2": 2.33, "Mo1–Cl3": 2.5, "Mo1–Cl5": 2.54, "Mo1–Cl6": 2.34}, "bader_charge_e": -1.73, "bader_charges_e": {"Mo1": 1.17, "Cl2": -0.5, "Cl3": -0.62, "Cl4": -0.69, "Cl5": -0.62, "Cl6": -0.47}, "work_function_eV": {"the_layer_alone": 5.22, "with_it": 5.46}, "moment_of_the_cell_μB": 0.74, "wavenumbers_cm-1": "43i 60 68 88 96 112 126 128 145 161 193 200 218 260 284 288 343 361", "to_the_nearest_spectators_Å": ["Cl6–H(l) 2.51", "Cl4–H(l) 2.65", "Cl6–H(l) 2.83"], "structure_Å": "Mo1 0.00 0.00 1.61; Cl2 -0.59 0.02 3.86; Cl3 -0.07 -2.48 1.91; Cl4 -3.19 0.02 1.76; Cl5 0.34 2.49 1.98; Cl6 2.33 0.07 1.80; Mo(s) -1.11 -0.10 -0.83; Mo(s) 1.97 0.12 -0.70; Si(s) 0.56 -2.02 -0.19; Si(s) 0.29 2.03 -0.20; Si(s) -3.51 0.93 -0.17; H(l) 4.74 -0.27 1.18; H(l) -2.21 2.28 0.77; H(l) 3.16 1.62 -0.42"}}, "doubts": ["The barrier to getting through the layer from the gas has no estimate here, and may be what limits this step.", "Some of these results are doubtful; see the notes after them."], "notes_on_the_results": {"doubts": ["On PET-MAD 14 of 112 starts of MoCl5* on the clean face broke up, so it may split as it lands. Its state is only the lowest that stayed whole.", "In rev-vdW-DF2 1 of 5 starts of MoCl4* didn't stay as they were. The lowest of those became MoCl3* + Cl*, 0.47 eV above the given state, which may be short-lived.", "On PET-MAD 41 of 112 starts of MoCl4* on the clean face broke up, so it may split as it lands. Its state is only the lowest that stayed whole."]}, "run_times": ["a search for a fragment's layers with the learned potential PET-MAD (104 atoms): 1,509 s on 16 vCPUs (AMD EPYC).", "anneals by molecular dynamics, and relaxations with a learned potential, and not DFT (92 atoms): 93 s on one shared H100.", "relaxations with a learned potential, and not DFT (92 atoms): 1 s on one shared H100.", "rev-vdW-DF2 relaxation of a slab in our DFT code, 5 runs (92 atoms): 101 to 300 s each on 16 vCPUs (AMD EPYC, Intel Xeon).", "rev-vdW-DF2 single point on a slab in our DFT code, with a search for lower electronic states, 4 runs (92 to 98 atoms): 45 to 557 s each on 16 vCPUs (AMD EPYC, Intel Xeon).", "a search for a fragment's poses with the learned potential PET-MAD (78 atoms): 893 s on 16 vCPUs (AMD EPYC).", "a search for a step's saddles with the learned potential PET-MAD, 2 runs (78 to 98 atoms): 878 to 1,969 s each on 16 vCPUs (AMD EPYC, Intel Xeon).", "a search for a fragment's poses among spectators with the learned potential PET-MAD (98 atoms): 724 s on 16 vCPUs (Intel Xeon).", "rev-vdW-DF2 search for a saddle and its ends in our DFT code, with the learned potential PET-MAD choosing the steps (98 atoms): 3,309 s on 16 vCPUs (Intel Xeon).", "r²SCAN+rVV10 single point on a slab in our DFT code, with a search for lower electronic states, 2 runs (92 to 98 atoms): 319 to 647 s each on 16 vCPUs (Intel Xeon).", "optB88-vdW single point on a slab in our DFT code, with a search for lower electronic states, 2 runs (92 to 98 atoms): 59 to 209 s each on 16 vCPUs (AMD EPYC).", "RPBE single point on a slab in our DFT code, with a search for lower electronic states, 2 runs (92 to 98 atoms): 49 to 666 s each on 16 vCPUs (AMD EPYC, Intel Xeon).", "rev-vdW-DF2 force constants of an adsorbate by finite differences in our DFT code (98 atoms): 925 s on 16 vCPUs (AMD EPYC)."]}